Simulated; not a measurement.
{"formula": "Cu4Au3Zn2", "space_group": "P-1", "property": "Mössbauer parameters", "of": {"nucleus": "197Au"}, "method": {"name": "r²SCAN", "program": "dft", "known_error": "Those of linear gold(I) were 11 to 38% too small, and those of square-planar gold(III) up to 1.9 mm/s off, most of all where the measured one is near zero."}, "notes": ["Spin–orbit coupling is left out, which can move the gradients at and beside Au. In our tests it moved some heavy elements' by next to nothing, and Bi's in Bi₂Se₃ by over half."], "values": {"sites": {"Au1": {"isomer_shift_mm_per_s": null, "quadrupole_splitting_mm_per_s": 1.01, "Vzz_1e21_V_per_m2": 9.33, "asymmetry": 0.4, "Vzz_axis": "at 34° to its shortest bond (to Zn)"}, "Au2": {"isomer_shift_mm_per_s": null, "quadrupole_splitting_mm_per_s": -0.74, "Vzz_1e21_V_per_m2": -6.88, "asymmetry": 0.34, "Vzz_axis": "at 86° to its shortest bond (to Zn)"}}}, "structure": {"cell": {"a": 4.612, "b": 4.695, "c": 7.132, "alpha": 71.22, "beta": 73.76, "gamma": 60.97}, "sites": [["Cu", "2i", 0.1136, 0.7809, 0.6663], ["Cu", "2i", 0.3227, 0.3476, 1.0006], ["Au", "1a", 0, 0, 0], ["Au", "2i", 0.4566, 0.1284, 0.668], ["Zn", "2i", 0.2246, 0.5396, 0.3253]], "relaxed_in": "r²SCAN", "starting_structure": "a calculated one from the Alexandria database"}, "ground_state": {"method": "r²SCAN", "program": "dft", "energy_above_hull_meV_per_atom": 17, "magnetic_order": "none"}, "notes_on_the_results": {"notes": ["The parameters are for atoms at rest. Velocities are for the γ ray of 77.3 keV. The splitting has the sign of eQVzz, for the ground level's tabulated quadrupole moment Q of +547 mb (Stone, IAEA, INDC(NDS)-0833, 2021). A site's number counts its element's sites in the structure's order.", "At Au1 the isomer shift comes out as +1.96 mm/s.", "At Au2 the isomer shift comes out as +2.23 mm/s.", "By Löwdin's projections in the DFT code, Au1's d orbitals hold 9.76 electrons, and dxy + dx²−y² − (dxz + dyz)/2 − dz² is −0.01, with z along the axis of Vzz; Au2's d orbitals hold 9.76 electrons, and dxy + dx²−y² − (dxz + dyz)/2 − dz² is 0.00, with z along the axis of Vzz. These counts move charge from anions to cations, so they compare only between sites with like neighbours, and to about 0.03 electron. A positive imbalance makes Vzz more positive, but uneven p orbitals, which aren't counted, often outweigh it.", "The isomer shift is against a source in Pt, from the density at the nucleus by a straight line that is fitted to the measured shifts of 12 sites. It misses those by nearly a fifth of their range, so the shift isn't given as a value."]}, "run_times": {"this_property": ["r²SCAN single point with electric field gradients (9 atoms, 3,240 k-points): 2.1 min on 16 vCPUs (Intel Xeon).", "r²SCAN single point with electric field gradients on a coarser k-mesh as a check (9 atoms, 1,568 k-points): 89 s on 16 vCPUs (Intel Xeon).", "r²SCAN single point (9 atoms, 792 k-points): 36 s on 16 vCPUs (AMD EPYC).", "Together these used 67 vCPU-minutes."]}}